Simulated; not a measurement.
{"formula": "CaReO3", "space_group": "Imm2", "property": "band gap", "method": {"name": "HSE06, without phonons or spin–orbit coupling, but for the values that name the coupling", "program": "dft", "known_error": "In our tests on 25 oxides of early transition metals to which it gave 2 to 4 eV, HSE06 missed the measured gap, mostly an edge of absorption, by 0.4 eV on average, and was usually too wide."}, "notes": ["The change that spin–orbit coupling makes to the gap is from HSE06 made self-consistent with it.", "Coordinates of k are in the reciprocal axes of the conventional cell."], "structure": {"cell": {"a": 6.115, "b": 10.146, "c": 5.072}, "sites": [["Ca", "4d", 0, 0.1787, 0], ["Re", "4c", 0.313, 0, 0.4866], ["O", "4c", 0.229, 0, 0.1455], ["O", "8e", 0.2496, 0.344, 0.1444]], "relaxed_in": "r²SCAN", "starting_structure": "a calculated one from the Alexandria database"}, "values": {"band_gap_eV": 2.32, "gap_type": "direct", "valence_top_at": "zone-boundary point k = (0.5, 0.5, 0.5)", "conduction_bottom_at": "zone-boundary point k = (0.5, 0.5, 0.5)", "least_direct_gap_eV": 2.32, "band_gap_with_spin_orbit_eV": 2.26, "least_direct_gap_with_spin_orbit_eV": 2.26}, "ground_state": {"method": "r²SCAN", "program": "dft", "energy_above_hull_meV_per_atom": 84, "band_gap_eV": 1.65, "band_gap_with_spin_orbit_eV": 1.58, "magnetic_order": "none"}, "notes_on_the_results": {"notes": ["The remaining notes are on the crystal's structure and ground state.", "The crystal lies 84 meV per atom above another structure of this formula, one from our own calculations in space group Cmcm."]}, "run_times": {"this_property": ["HSE06 single point with band energies, 2 runs (10 atoms): 17 s (32 k-points, bands at 1 k-point) and 24 s (75 k-points, bands at 5 k-points) on 16 vCPUs (Intel Xeon).", "HSE06+SOC single point with band energies (10 atoms, 32 k-points, bands at 1 k-point): 57 s on 16 vCPUs (Intel Xeon).", "Together these used 26 vCPU-minutes."]}}